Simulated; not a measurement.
{"formula": "FeRh2Se4", "space_group": "C2/m", "property": "phonon spectrum", "method": {"name": "harmonic phonons by finite displacements in r²SCAN", "program": "The DFT code for the forces and phonopy 4.13 for the interpolation, with our own scripts for the force constants and sums", "known_error": "In our tests on crystals that r²SCAN makes magnetic metals, the highest optical frequency at Γ, without any longitudinal shift, was typically 4% from the measured one and at worst 19% (12 crystals), but it gave a stable ferromagnet (hcp Co) a large imaginary mode in two programs."}, "notes": ["The force constants are from frozen waves at 14 distinct wavevectors, on a superlattice that is at least 12 Å across.", "The sums over the modes are given whether or not the crystal survives to each temperature, and leave out anharmonicity, thermal expansion and the spins' part.", "The k-points can move a metal's low modes far: in our tests a denser mesh raised one by half in one metal, and made a large imaginary one real in another.", "An instability that the Fermi surface causes between the calculated wavevectors could be missed, as could a weak one to a uniform strain.", "The Debye temperature is that of a Debye spectrum with the same mean frequency, and can lie far from the usual one, which rests on the sound waves.", "The dispersion's lines are in the reciprocal axes of the conventional cell, and run from Γ up to the wave that doubles the primitive cell. A point with * is interpolated, which is least sure for the lowest branches, and can make a real mode imaginary. Without the LO–TO splitting, its longitudinal modes may be too low at ζ = 0, and any interpolated point is less sure.", "Wavevectors q are in the reciprocal axes of the conventional cell.", "The remaining notes are on the crystal's structure and ground state.", "A non-collinear magnetic order, of which none was calculated, may be lower.", "r²SCAN's large moments can open a gap in a chalcogenide or pnictide of Fe, Co or Ni that is really a metal, as FeSe is, though a real gap may also be over twice as wide.", "r²SCAN can choose the wrong magnetic order, or give one to a crystal that really has none."], "caution": "Some of these results are doubtful; see the notes after them.", "structure": {"cell": {"a": 12.927, "b": 3.718, "c": 6.471, "beta": 120.75}, "sites": [["Fe", "2a", 0, 0, 0], ["Rh", "4i", 0.2559, 0, 0.2649], ["Se", "4i", 0.1328, 0, 0.4598], ["Se", "4i", 0.3676, 0, 0.0354]], "relaxed_in": "r²SCAN", "starting_structure": "a calculated one from the Materials Project"}, "values": {"has_imaginary_modes": false, "highest_frequency_cm-1": 244, "optical_frequencies_at_gamma_cm-1": [96, 100, 112, 113, 141, 148, 157, 162, 165, 178, 188, 205, 210, 218, 226, 232, 235, 241], "frequencies_at_zone_boundary_cm-1": {"q = (1, 0, 1/2)": [36, 57, 66, 72, 97, 99, 114, 117, 149, 164, 167, 169, 172, 191, 198, 205, 221, 225, 232, 234, 244], "q = (1, 0, 0)": [46, 48, 72, 86, 91, 117, 122, 141, 150, 154, 159, 166, 168, 193, 198, 213, 221, 237, 238, 239, 244], "q = (0, 0, 1/2)": [55, 70, 79, 80, 94, 104, 112, 116, 157, 161, 166, 172, 172, 194, 198, 200, 227, 231, 235, 240, 243], "q = (1/2, 1/2, 0)": [79, 84, 101, 114, 129, 130, 135, 138, 152, 166, 167, 180, 188, 195, 202, 208, 214, 220, 224, 226, 232], "q = (1/2, 1/2, 1/2)": [89, 95, 105, 113, 114, 122, 132, 148, 150, 162, 170, 174, 185, 198, 205, 211, 220, 222, 224, 225, 234]}, "dispersion_cm-1": {"(ζ, 0, 0)": {"ζ = 0": [0, 0, 0, 96, 100, 112, 113, 141, 148, 157, 162, 165, 178, 188, 205, 210, 218, 226, 232, 235, 241], "ζ = 1/4*": [17, 17, 26, 94, 102, 110, 115, 141, 148, 156, 163, 165, 178, 188, 206, 210, 218, 228, 233, 236, 242], "ζ = 1/2": [31, 32, 49, 91, 101, 111, 118, 141, 148, 155, 165, 165, 174, 190, 204, 212, 220, 233, 235, 236, 243], "ζ = 3/4*": [42, 43, 65, 88, 94, 115, 121, 141, 148, 154, 163, 165, 170, 193, 200, 213, 221, 236, 237, 238, 244], "ζ = 1": [46, 48, 72, 86, 91, 117, 122, 141, 150, 154, 159, 166, 168, 193, 198, 213, 221, 237, 238, 239, 244]}, "(0, ζ, 0)": {"ζ = 0": [0, 0, 0, 96, 100, 112, 113, 141, 148, 157, 162, 165, 178, 188, 205, 210, 218, 226, 232, 235, 241], "ζ = 1/4*": [42, 67, 97, 108, 111, 116, 134, 140, 146, 157, 169, 174, 180, 196, 197, 204, 215, 224, 231, 238, 240], "ζ = 1/2": [81, 82, 101, 117, 125, 134, 134, 141, 144, 167, 167, 181, 188, 194, 202, 208, 214, 220, 224, 226, 232], "ζ = 3/4*": [53, 76, 78, 92, 107, 113, 129, 136, 146, 162, 166, 176, 180, 193, 197, 209, 210, 225, 228, 231, 238], "ζ = 1": [46, 48, 72, 86, 91, 117, 122, 141, 150, 154, 159, 166, 168, 193, 198, 213, 221, 237, 238, 239, 244]}, "(0, 0, ζ)": {"ζ = 0": [0, 0, 0, 96, 100, 112, 113, 141, 148, 157, 162, 165, 178, 188, 205, 210, 218, 226, 232, 235, 241], "ζ = 1/8*": [21, 22, 32, 95, 95, 112, 116, 137, 149, 156, 164, 166, 178, 190, 204, 206, 222, 228, 232, 235, 242], "ζ = 1/4*": [40, 42, 61, 84, 93, 106, 121, 128, 152, 158, 168, 170, 175, 194, 201, 202, 225, 232, 232, 235, 243], "ζ = 3/8*": [52, 62, 73, 89, 90, 98, 116, 122, 155, 160, 169, 171, 172, 195, 197, 201, 227, 232, 234, 239, 243], "ζ = 1/2": [55, 70, 79, 80, 94, 104, 112, 116, 157, 161, 166, 172, 172, 194, 198, 200, 227, 231, 235, 240, 243]}}, "density_of_states": {"bin_width_cm-1": 20, "percent_of_modes": [0, 1, 3, 4, 9, 10, 9, 9, 14, 11, 10, 18, 2]}, "mean_frequency_cm-1": 161, "mean_frequency_by_element_cm-1": {"Fe": 129, "Rh": 171, "Se": 164}, "debye_temperature_of_the_mean_frequency_K": 308, "widest_gap_cm-1": 0, "zero_point_energy_meV_per_atom": 29.9, "vibrational_free_energy_meV_per_atom": {"50 K": 29, "100 K": 26, "200 K": 7, "298 K": -23, "600 K": -159, "1000 K": -398}, "vibrational_entropy_J_per_K_mol_atoms": {"50 K": 3.2, "100 K": 11.2, "200 K": 24.8, "298 K": 33.9, "600 K": 50.8, "1000 K": 63.5}, "isochoric_heat_capacity_J_per_K_mol_atoms": {"50 K": 6.9, "100 K": 16.2, "200 K": 22.1, "298 K": 23.6, "600 K": 24.6, "1000 K": 24.8}, "isochoric_specific_heat_at_298_K_J_per_g_K": 0.286, "mean_on_site_force_constant_N_per_m": {"Fe": 60, "Rh": 200, "Se": 137}, "rms_displacement_along_one_axis_at_298_K_Å": {"Fe": 0.107, "Rh": 0.077, "Se": 0.084}, "rms_displacement_along_one_axis_at_0_K_Å": {"Fe": 0.051, "Rh": 0.035, "Se": 0.04}, "rms_displacement_by_axis_at_298_K_Å": {"Fe": {"a": 0.096, "b": 0.114, "c": 0.115}, "Rh": {"a": 0.085, "b": 0.071, "c": 0.069}, "Se": {"a": 0.089, "b": 0.08, "c": 0.079}}}, "ground_state": {"method": "r²SCAN", "program": "dft", "energy_above_hull_meV_per_atom": 41, "magnetic_order": "antiferromagnetic"}, "notes_on_the_results": {"notes": ["With so small a gap the electrons are smeared by 0.15 eV, as a metal's are, which can put some of them across it.", "The band gap in r²SCAN is too small for Born charges, so the LO–TO splitting is left out near Γ, and the top of each band of modes may be too low. So may the highest frequency, and any gap between the bands may be too wide or not be real.", "The zone's boundary is listed only where a wave doubles the cell. The softest mode there has 58% of its kinetic energy on Se and 34% on Rh. Se moves furthest.", "The spectrum has no gap wider than 6 cm⁻¹.", "It's calculated as a metal, without LO–TO splitting, so if the real crystal has a gap, the top of each band of modes may be too low.", "The forces are those of its calculated antiferromagnetic order at 0 K."]}, "run_times": {"this_property": ["r²SCAN single point, 41 runs (spin-polarised): from 44 s (14 atoms, 384 k-points) to 6.7 min (28 atoms, 192 k-points) on 16 vCPUs (AMD EPYC), summing to 2.4 h.", "r²SCAN single point, 50 runs (28 atoms, 192 k-points, spin-polarised): 2.5 to 11 min each on 16 vCPUs, summing to 4.5 h.", "r²SCAN single point, 44 runs (56 atoms, 96 k-points, spin-polarised): 3.7 to 7.2 min each on 32 vCPUs, summing to 3.7 h.", "phonopy, phonon spectrum and thermal properties from given force constants (7 atoms): 2 s on 4 vCPUs (AMD EPYC).", "phonopy, phonon density of states from given force constants (7 atoms): 2 s on 4 vCPUs (AMD EPYC).", "phonopy, phonon dispersion from given force constants (7 atoms): 1 s on 4 vCPUs (AMD EPYC).", "Together these used 228 vCPU-hours."]}}